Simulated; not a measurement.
{"formula": "Gd2Ru2O7", "space_group": "Fd-3m", "property": "a calculation that gave no result", "of": {"calculation": "a slab", "settings": {"faces": 3, "most_electrons": 3000, "hybrid_electrons": 1200, "states": true, "thickness": 12, "hybrid": true}, "face": "(3 1 1)", "cut": "1 of 2"}, "method": {"name": "a slab, for the crystal as relaxed in r²SCAN", "program": "dft"}, "notes": ["The remaining notes are on the crystal's structure and ground state.", "r²SCAN can choose the wrong magnetic order, or give one to a crystal that really has none."], "caution": "The crystal's structure or ground state is in some doubt; see the notes after the results.", "structure": {"origin_choice": 2, "cell": {"a": 10.233}, "sites": [["Gd", "16c", 0, 0, 0], ["Ru", "16d", 0.5, 0.5, 0.5], ["O", "8a", 0.125, 0.125, 0.125], ["O", "48f", 0.416, 0.125, 0.125]], "relaxed_in": "r²SCAN", "starting_structure": "a calculated one from the Materials Project"}, "ground_state": {"method": "r²SCAN", "program": "dft", "energy_above_hull_meV_per_atom": 0, "magnetic_order": "antiferromagnetic", "kind_of_order_is_decided_in_this_method": false}, "notes_on_the_results": {"notes": ["The slab of (3 1 1) gave no values. A run needed more time or memory than it was given.", "The remaining notes are on the crystal's structure and ground state.", "The magnetic order is undecided, since the states that were compared may fill their orbitals differently.", "In its magnetic order, a distortion shifts atoms by up to 0.02 Å, which is averaged out in the structure that is given.", "Without a U, the gap in r²SCAN of a compound with moments on an open d shell can be several times too narrow.", "The ground state leaves out spin–orbit coupling, which is strong on Ru, and can change or remove the moments, and with them the order and any gap."]}, "run_times": {"this_calculation": ["The learned potential PET-OMat, first guess at the structure, which DFT may not use (44 atoms): 12 s on 4 vCPUs (AMD EPYC).", "The learned potential PET-OMat, screening and relaxations of candidate slabs, 6 runs: from 14 s (at most 96 atoms) to 9.9 min (at most 200 atoms, 4 faces) on 16 vCPUs, summing to 22 min.", "r²SCAN single point, 14 runs (spin-polarised): from 29 s (44 atoms, 4×4×4 k-mesh) to 7.3 min (132 atoms, 12 k-points, cell with vacuum) on 16 vCPUs (AMD EPYC), summing to 36 min.", "r²SCAN single point, 5 runs (spin-polarised, cell with vacuum): from 6.5 min (88 atoms, 48 k-points) to 37 min (264 atoms, 6 k-points) on 32 vCPUs, summing to 1.8 h.", "r²SCAN relaxation in a fixed cell, 6 runs (spin-polarised, cell with vacuum): from 4.1 min (44 atoms, 16 k-points, 9 steps) to 12 min (88 atoms, 16 k-points, 10 steps) on 16 vCPUs (AMD EPYC), summing to 53 min.", "r²SCAN relaxation in a fixed cell (132 atoms, 20 k-points, spin-polarised, cell with vacuum, 7 steps): 13 min on 32 vCPUs (AMD EPYC).", "r²SCAN single point with band energies (132 atoms, 48 k-points, bands at 14 k-points, spin-polarised, cell with vacuum): 13 min on 32 vCPUs (AMD EPYC).", "r²SCAN single point with band energies, 4 runs (spin-polarised): from 14 s (44 atoms, 18 k-points, bands at 1 k-point) to 9.3 min (132 atoms, 12 k-points, bands at 14 k-points, cell with vacuum) on 16 vCPUs (AMD EPYC), summing to 16 min.", "HSE06 single point with band energies (44 atoms, 18 k-points, bands at 1 k-point, spin-polarised): 87 s on 32 vCPUs (AMD EPYC).", "HSE06 single point, with its SCF unconverged (88 atoms, 6 k-points, spin-polarised, cell with vacuum): 21 min on 32 vCPUs (AMD EPYC).", "HSE06 single point, unfinished, 2 runs (88 atoms, 6 k-points, spin-polarised, cell with vacuum): 20 h each on 32 vCPUs (AMD EPYC).", "HSE06 single point (44 atoms, 9 k-points, spin-polarised, cell with vacuum): 77 min on 16 vCPUs (AMD EPYC).", "r²SCAN single point, out of memory, 2 runs (264 atoms, 20 k-points, spin-polarised, cell with vacuum): 14 s each on 16 vCPUs (AMD EPYC).", "Together these used 1419 vCPU-hours."]}}